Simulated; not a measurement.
{"formula": "Pt2AuSi4", "space_group": "R-3m", "property": "Mössbauer parameters", "of": {"nucleus": "197Au"}, "method": {"name": "r²SCAN", "program": "dft", "known_error": "Those of linear gold(I) were 11 to 38% too small, and those of square-planar gold(III) up to 1.9 mm/s off, most of all where the measured one is near zero."}, "notes": ["Spin–orbit coupling is left out, which can move the gradients at and beside Pt and Au. In our tests it moved some heavy elements' by next to nothing, and Bi's in Bi₂Se₃ by over half."], "values": {"sites": {"Au": {"isomer_shift_mm_per_s": null, "quadrupole_splitting_mm_per_s": -2.45, "Vzz_1e21_V_per_m2": -23.1, "asymmetry": 0, "Vzz_axis": "along c (towards a neighbouring Pt)"}}}, "structure": {"cell": {"a": 3.946, "c": 25.863}, "sites": [["Pt", "6c", 0, 0, 0.1038], ["Au", "3a", 0, 0, 0], ["Si", "6c", 0, 0, 0.1977], ["Si", "6c", 0, 0, 0.3929]], "relaxed_in": "r²SCAN", "starting_structure": "a calculated one from the Alexandria database"}, "ground_state": {"method": "r²SCAN", "program": "dft", "energy_above_hull_meV_per_atom": 51, "magnetic_order": "none"}, "notes_on_the_results": {"notes": ["The parameters are for atoms at rest. Velocities are for the γ ray of 77.3 keV. The splitting has the sign of eQVzz, for the ground level's tabulated quadrupole moment Q of +547 mb (Stone, IAEA, INDC(NDS)-0833, 2021).", "At Au the isomer shift comes out as +2.03 mm/s.", "By Löwdin's projections in the DFT code, Au's d orbitals hold 9.55 electrons, and dxy + dx²−y² − (dxz + dyz)/2 − dz² is +0.03, with z along the axis of Vzz. These counts move charge from anions to cations, so they compare only between sites with like neighbours, and to about 0.03 electron. A positive imbalance makes Vzz more positive, but uneven p orbitals, which aren't counted, often outweigh it.", "The isomer shift is against a source in Pt, from the density at the nucleus by a straight line that is fitted to the measured shifts of 12 sites. It misses those by nearly a fifth of their range, so the shift isn't given as a value."]}, "run_times": {"this_property": ["r²SCAN single point with electric field gradients (7 atoms, 4,096 k-points): 1.8 min on 4 vCPUs (Intel Xeon).", "r²SCAN single point with electric field gradients on a coarser k-mesh as a check (7 atoms, 2,000 k-points): 40 s on 4 vCPUs (Intel Xeon).", "r²SCAN single point (7 atoms, 800 k-points): 18 s on 4 vCPUs (AMD EPYC).", "Together these used 11 vCPU-minutes."]}}